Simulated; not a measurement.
{"formula": "Hf2PdSb3", "space_group": "P-4m2", "property": "electron–phonon coupling and superconductivity", "method": {"name": "Harmonic phonons and their coupling to the electrons by linear response in r²SCAN, without spin–orbit coupling, and then the isotropic Eliashberg equations, with an assumed μ* of 0.13, the conventional value (arXiv:cond-mat/9604124), which we take at the phonons' root mean square energy", "program": "dft", "known_error": "In our tests on 39 superconductors it gave 0.3 to 5.5 times the measured transition temperature, and typically 1.3 times, on 20 its λ was typically 1.5 times the value inferred from experiment, and a few metals that hardly superconduct, or don't, got transitions of up to 12 K."}, "notes": ["The mesh of phonons stands for a supercell 11 Å wide. The electrons' smearing of 0.4 eV, with which the phonons were calculated, can hide a weak charge-density wave. For the sums over the Fermi surface, the phonons and their coupling were interpolated onto a much denser mesh.", "Our own script gets the gap at 0 K, which is Δ and not 2Δ, from the isotropic transition by Mitrović's fit, the coherence length from that gap, and the penetration depth from λ and the plasma energy, as means over directions for a crystal without defects."], "values": {"electron_phonon_coupling_lambda": 0.59, "lambda_by_the_element_that_moves": {"Hf": 0.22, "Pd": 0.1, "Sb": 0.27}, "three_lowest_branches_share_of_lambda_percent": 28, "most_strongly_coupled_share_of_the_zone_that_gives_half_of_lambda_percent": 38, "superconducting_temperature_K": 1.7, "superconducting_temperature_at_other_mu_star_K": {"0.10": 2.5, "0.16": 1.0}, "superconducting_temperature_anisotropic_K": 1.8, "superconducting_temperature_by_mcmillans_formula_K": 1.8, "superconducting_temperature_by_allen_and_dynes_formula_K": 1.9, "superconducting_gap_meV": 0.25, "gap_spread_percent": 47, "london_penetration_depth_nm": 63, "coherence_length_nm": 280, "sommerfeld_coefficient_with_phonon_enhancement_mJ_per_K2_per_mol_of_formula_units": 10, "states_of_both_spins_at_fermi_level_per_eV_per_atom": 0.45, "plasma_energy_eV": 4.0, "root_mean_square_fermi_speed_1e6_m_per_s": 0.54, "coupling_weighted_logarithmic_mean_phonon_energy_meV": 11, "coupling_weighted_root_mean_square_phonon_energy_meV": 13, "lambda_times_mean_square_phonon_energy_meV2": 93, "phonon_energy_below_which_half_of_lambda_lies_meV": 11, "highest_phonon_energy_meV": 23}, "structure": {"cell": {"a": 3.934, "c": 8.568}, "sites": [["Hf", "2g", 0, 0.5, 0.2622], ["Pd", "1a", 0, 0, 0], ["Sb", "1b", 0.5, 0.5, 0], ["Sb", "2g", 0, 0.5, 0.6209]], "relaxed_in": "r²SCAN", "starting_structure": "a calculated one from the Materials Project"}, "ground_state": {"method": "r²SCAN", "program": "dft", "energy_above_hull_meV_per_atom": 91, "magnetic_order": "none"}, "notes_on_the_results": {"notes": ["The anisotropic transition temperature is from equations that let the gap vary over the Fermi surface, and follow the density of states away from the Fermi level. At a quarter of that temperature, the middle 90% of the states at the Fermi level have gaps of 0.19 to 0.32 meV, a spread of 47% of their mean.", "With an eighth of the points on the mesh for the Fermi surface, λ comes out 2% lower, and the transition 0.1 K lower. The density of states on the mesh for the Fermi surface is 3% below the converged one, so λ is probably about as much too low. The figure that is given for the states at the Fermi level is the converged one, and not the mesh's. The phonons' own mesh wasn't refined. At q = (0, 0, 0.5), q = (0.5, 0, 0.5) and q = (0.5, 0.5, 0.5) in the reciprocal axes of the cell that is given, where a distortion would double the primitive cell, the phonons are merely interpolated, so an instability there could be missed."]}, "run_times": {"this_property": ["r²SCAN single point, 2 runs (6 atoms): 6 s (64 k-points) and 20 s (648 k-points) on 4 vCPUs (Intel Xeon).", "r²SCAN relaxation (6 atoms, 294 k-points, 2 steps): 26 s on 4 vCPUs (Intel Xeon Platinum 8175M).", "r²SCAN DFPT electron–phonon coupling with its ground state, Boltzmann resistivity and Eliashberg equations (6 atoms, 216 k-points, 8-point q-mesh, 4,096-point fine k- and q-mesh): 21 min on 16 vCPUs (AMD EPYC).", "Together these used 5.7 vCPU-hours."]}}